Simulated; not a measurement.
{"formula": "Mg6Pt5", "space_group": "Cmmm", "property": "Bader charges", "method": {"name": "r²SCAN, with Bader's analysis of the density", "program": "our DFT code", "known_error": "In our tests on over 100 crystals, our DFT code's and VASP's mean charges of an element differed by 0.01 e in the median, and by about 0.3 e at most, in perchlorates, where our DFT code's match a calculation with all the electrons."}, "notes": ["Sites are numbered by element in the order of the structure's list, and are given only where an element's atoms differ by 0.05 e or more.", "A Bader charge is not an oxidation state: in a salt it's usually smaller, and in an alloy it also counts how the atoms share the space.", "Our own script averages the atoms' charges, and gives any maximum of the density on a bond between two like atoms of a non-metal or metalloid to those atoms.", "Electrons between the atoms, as in an electride, count as an atom's unless the density has a maximum there.", "The values leave out spin–orbit coupling."], "values": {"mean_charges_e": {"Mg": 1.6, "Pt": -1.92}, "charges_of_unlike_sites_e": {"Pt1": -1.98, "Pt2": -1.65, "Pt3": -2.17}, "mean_basin_volumes_Å3": {"Mg": 5.6, "Pt": 30.0}}, "structure": {"cell": {"a": 4.514, "b": 13.547, "c": 6.013}, "sites": [["Mg", "4k", 0, 0, 0.2568], ["Mg", "8n", 0, 0.3347, 0.2507], ["Pt", "2b", 0.5, 0, 0], ["Pt", "4i", 0, 0.1638, 0], ["Pt", "4j", 0, 0.1676, 0.5]], "relaxed_in": "r²SCAN", "starting_structure": "a calculated one from the Alexandria database"}, "ground_state": {"method": "r²SCAN", "program": "our DFT code", "energy_above_hull_meV_per_atom": 39, "magnetic_order": "none"}, "run_times": {"this_property": ["Our DFT code, r²SCAN single point with Bader charges (11 atoms, 480 k-points): 64 s on 4 vCPUs (AMD EPYC)."]}}